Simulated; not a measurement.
{"formula": "Cu2AgZn6", "space_group": "C2/m", "property": "relaxed structure and formation energy", "method": {"name": "r²SCAN", "program": "dft", "known_error": "On alloys and other crystals with few anions or none in our tests, it missed measured formation enthalpies by 0.05 eV per atom and volumes by 1.5% on average. Its competing phases and elements may have used any of our builds. Put on one zero, their energies agreed within 0.13 meV per atom in nine of ten, but about one magnetic run in fifty ended in another state."}, "notes": ["The hull is built from a list of measured and predicted phases of these elements, in the same method. Most of those were relaxed by a learned potential and then loosely by DFT, which in a few left the potential's cell as it was.", "In our tests the cohesive energies of 22 transition metals missed by 0.4 eV per atom on average, and a compound carries its elements' errors in proportion.", "The states at the Fermi level are averaged over about 0.1 eV.", "A label such as Zn1 counts that element's sites, in the structure's order.", "The formation energy is relative to fcc Cu, fcc Ag and hcp Zn.", "Our list of phases has no other structure of this formula, so none was compared."], "caution": "Some of these results are doubtful; see the notes after them.", "structure": {"cell": {"a": 9.544, "b": 2.985, "c": 9.038, "beta": 107.37}, "sites": [["Cu", "4i", 0.3217, 0, 0.7532], ["Ag", "2a", 0, 0, 0], ["Zn", "4i", 0.0017, 0, 0.6805], ["Zn", "4i", 0.3159, 0, 0.1156], ["Zn", "4i", 0.3421, 0, 0.4522]], "relaxed_in": "r²SCAN", "before_relaxation": {"source": "a calculated one from the Alexandria database", "space_group": "C2/m", "cell": {"a": 11.585, "b": 2.714, "c": 9.534, "beta": 115.71}, "sites": [["Cu", "4i", 0.3431, 0, 0.7312], ["Ag", "2a", 0, 0, 0], ["Zn", "4i", 0.0228, 0, 0.7076], ["Zn", "4i", 0.2625, 0, 0.1251], ["Zn", "4i", 0.3523, 0, 0.457]]}}, "values": {"formation_energy_eV_per_atom": -0.034, "energy_above_hull_meV_per_atom": 59, "cohesive_energy_eV_per_atom": 2.2, "band_gap_eV": 0.0, "states_at_fermi_level_per_eV_per_atom": 0.18, "unenhanced_sommerfeld_coefficient_mJ_per_K2_per_mol_of_atoms": 0.43, "density_g_per_cm3": 8.48, "volume_Å3_per_atom": 13.65, "magnetic_order": "none", "dimensions_of_bonding": 3, "is_polar": false, "nearest_neighbours_Å": {"Cu–Zn": 2.51, "Ag–Zn": 2.74}, "neighbours": {"Cu": "8 Zn at 2.51 to 2.93 Å, 2 Ag at 2.80 Å and 2 Cu at 2.98 Å", "Ag": "8 Zn (4 at 2.74, 2 at 2.88 and 2 at 2.89 Å), 4 Cu at 2.80 Å and 2 Ag at 2.98 Å", "Zn1": "3 Cu (2 at 2.51 and 1 at 2.93 Å), 8 Zn (6 at 2.60 to 2.64 and 2 at 2.98 Å) and 1 Ag at 2.89 Å", "Zn2": "2 Cu at 2.51 Å, 7 Zn (2 at 2.57, 2 at 2.60 and 3 at 2.98 Å) and 3 Ag (2 at 2.74 and 1 at 2.88 Å)", "Zn3": "3 Cu (2 at 2.53 and 1 at 2.78 Å) and 10 Zn at 2.63 to 2.98 Å"}, "lowest_mixture_of_other_formulas": [{"formula": "Cu17Zn35", "space_group": "P1", "share_of_atoms": 0.68, "formation_energy_eV_per_atom": -0.115, "structure_is_from": "the Materials Project"}, {"formula": "AgZn2", "space_group": "Fd-3m", "share_of_atoms": 0.286, "formation_energy_eV_per_atom": -0.048, "structure_is_by_analogy": true}, {"formula": "Ag6Zn7", "space_group": "R-3m", "share_of_atoms": 0.034, "formation_energy_eV_per_atom": -0.052, "structure_is_from": "Alexandria"}], "energy_above_that_mixture_meV_per_atom": 59}, "notes_on_the_results": {"notes": ["DFT reaches this structure both by itself and after a learned potential has taken the relaxation's first steps. No distortion of lower symmetry was looked for, except any that an order of spins or orbitals brings, so the crystal may be unstable against one.", "The crystal's relaxation moved far from the starting structure.", "No lower state came from starting with parallel spins."]}, "run_times": {"relaxation_and_ground_state": ["The learned potential PET-MAD, first guess at the structure, which DFT may not use (9 atoms): 17 s on 4 vCPUs (Intel Xeon).", "r²SCAN single point, 3 runs (9 atoms): from 12 s (288 k-points, light settings) to 29 s (108 k-points, spin-polarised) on 4 vCPUs (Intel Xeon), summing to 54 s.", "r²SCAN single point, 3 runs (9 atoms): from 6 s (288 k-points, spin-polarised, light settings) to 11 s (800 k-points) on 16 vCPUs (AMD EPYC), summing to 24 s.", "r²SCAN relaxation, 5 runs (9 atoms): from 8 s (120 k-points, 7 steps) to 28 s (400 k-points, 12 steps) on 16 vCPUs (AMD EPYC), summing to 85 s.", "r²SCAN single point with band energies (9 atoms, 432 k-points, bands at 482 k-points): 12 s on 16 vCPUs (AMD EPYC).", "Together these used 37 vCPU-minutes."]}}